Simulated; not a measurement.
{"material": "amorphous SiO₂/largely crystalline HfO₂ with an oxide layer of 75% Ga and 25% Te", "family": "dipole layers between amorphous silica and largely crystalline hafnia", "design": {"dopant": "Te", "codopant": "Ga", "share": 75}, "added_cations_1e14_per_cm2": {"Ga": 5.44, "Te": 1.81}, "method": "Learned potentials made this structure. NEP89 quenched the two films, and PET-MAD relaxed them, and then, with every mass set to 25 u, melted the middle of the stack at 5000 K, held it at 3200 K for 4.5 ps, cooled it to 1400 K in 9 ps and then to 100 K, and relaxed it. r²SCAN at 500 eV (PAW, Γ point, dipole correction) then relaxed it for up to 12 steps, towards 0.12 eV/Å. Atoms tagged 0 stayed where the potentials put them, and those tagged 2 moved as one body. The undoped stacks' and crystalline oxides' values were calculated beforehand in the DFT code, with the same PAW files. A threshold shift is the vacuum step of a blank, which is the same stack with a layer of HfO₂, less this stack's.", "check_against_measurements": "This method missed its check: for six elements, differences between mean shifts were 0.32 V off, where 0.25 was allowed and predicting no change gives 0.44. That supports a large change's direction, and not its size. The other quantities are unchecked. No measured shift was compared for Ga. No measured shift was compared for Te.", "limits": "There is no silicon channel, gate metal or fixed charge, and the layer was put at the interface by hand. The potentials have no explicit long-range electrostatics. PET-MAD's energies favour large dipoles more than r²SCAN's do, so it probably exaggerates differences between layers. The slab's free faces can set its gap. The melt's height is fixed by an assumed volume for each oxide, which the added thickness mostly repeats.", "note": "This is one small glass. Its step scatters from glass to glass by 0.6 to 1.2 V, depending on the layer, so only the mean of many is a prediction. A state's shares are as the DFT code divides it among the atoms, and another division would give other shares.", "zero_of_the_shifts": "The blank only adds HfO₂ to HfO₂, which should shift nothing, yet its vacuum step lies 0.26 ± 0.05 V from that of the stack with no layer, for an unknown cause. So the zero of these shifts is unsure by about that much, and those from the blank were mostly more negative than the measured ones. This layer's mean shift is negative from the blank and positive from the stack with no layer, so the calculation doesn't show which way it moves a threshold.", "threshold_shift_of_all_cells_V": {"mean": -0.071, "standard_error": 0.067, "cells": 128, "mean_from_the_stack_with_no_layer": 0.193}, "r2SCAN": {"vacuum_step_hafnia_less_silica_eV": -1.339, "slab_gap_eV": 3.817, "highest_filled_state_shares": {"O": 0.95, "Si": 0.0, "Hf": 0.05, "Ga": 0.0, "Te": 0.0}, "lowest_empty_state_shares": {"O": 0.48, "Si": 0.01, "Hf": 0.02, "Ga": 0.02, "Te": 0.47}, "threshold_shift_V": 0.591, "largest_force_left_eV_per_angstrom": 0.066, "dopants": {"Ga": {"effective_coordination_number": 3.94, "oxygen_bond_angstrom": 1.849, "share_of_its_oxygens_on_Si": 0.43, "share_of_its_oxygens_on_Hf": 0.38}, "Te": {"effective_coordination_number": 2.98, "oxygen_bond_angstrom": 1.907, "share_of_its_oxygens_on_Si": 0.17, "share_of_its_oxygens_on_Hf": 0.17}}, "Si_O_Si_bridges": 41, "oxygens_on_one_Si": 14, "O_O_bonds": 0}, "structure_from_the_learned_potentials": {"cell_angstrom": [10.5, 10.5, 29.0], "elements": "O Si Si O Si Si O O O O O O O O Si Si O Si O O Si O Si O O O O O O O O O Si Si Si Si O Si O O O O O O O O O Si Si Si O O Si O Si Si Si O O Si O Si O O O O O O O O Si O O O O Hf O Hf Hf O O Hf O O Hf O O O O O O O O O Hf O O O O Hf Hf O Hf Hf Hf O O Hf O Hf O O Hf Hf Hf O Hf O Hf Hf O Hf O O O O O O O O O O O O Hf O O Hf O O Hf Hf O O O O Ga O O O O Ga O Ga Ga Te O O Ga O Te O Ga O O", "tags": "001111010100100111101010100001111000001110011111100001000101111000001001212112212111211222221112121212211222212222211212111111122121111222211212111111111111111111111", "positions_angstrom": [[3.792, 8.636, 7.726], [7.759, 6.128, 5.994], [8.736, 1.175, 9.242], [9.882, 2.372, 13.971], [10.309, 8.88, 8.905], [2.214, 9.132, 10.739], [2.529, 9.743, 5.797], [4.122, 4.91, 9.882], [0.84, 8.974, 7.601], [9.604, 7.424, 8.964], [9.82, 1.981, 8.129], [0.315, 0.647, 6.109], [7.911, 8.12, 15.44], [5.934, 2.507, 5.703], [5.158, 8.145, 8.468], [9.557, 5.158, 16.638], [1.716, 3.571, 13.844], [3.178, 1.158, 9.161], [5.019, 8.389, 12.602], [5.305, 6.587, 8.085], [9.79, 1.698, 15.431], [7.894, 6.068, 7.604], [6.153, 4.698, 12.626], [7.062, 10.428, 5.657], [8.913, 2.359, 10.379], [6.581, 5.103, 5.545], [7.075, 1.338, 7.855], [5.059, 8.904, 5.42], [7.426, 7.683, 5.584], [5.668, 8.202, 10.06], [0.711, 9.095, 10.226], [5.86, 2.879, 9.978], [8.864, 3.825, 11.072], [0.003, 4.905, 6.132], [1.467, 10.311, 6.882], [2.9, 5.617, 5.926], [6.392, 8.9, 7.725], [5.436, 4.038, 6.011], [7.588, 4.077, 12.091], [2.944, 7.701, 10.7], [7.203, 0.671, 10.011], [0.161, 3.307, 5.979], [8.515, 2.015, 5.806], [7.567, 8.201, 12.27], [2.263, 9.406, 12.388], [10.25, 3.918, 11.939], [3.229, 2.459, 10.189], [0.542, 2.887, 12.938], [6.091, 1.501, 9.172], [7.073, 1.446, 6.237], [10.377, 5.223, 7.731], [4.625, 1.343, 8.435], [3.629, 8.592, 6.091], [8.841, 5.008, 9.922], [6.535, 8.962, 6.086], [9.963, 1.967, 6.509], [4.356, 5.309, 8.35], [1.247, 1.636, 12.168], [9.2, 5.596, 5.411], [4.468, 3.483, 10.576], [3.087, 10.359, 10.12], [6.104, 7.736, 11.578], [9.289, 10.148, 8.986], [1.372, 5.433, 5.458], [4.016, 4.548, 5.339], [2.956, 5.472, 7.552], [5.168, 4.098, 7.626], [2.117, 0.875, 7.956], [4.865, 3.803, 12.119], [3.246, 7.139, 5.519], [9.157, 5.873, 8.584], [9.809, 0.122, 15.27], [4.225, 7.422, 23.661], [3.425, 6.636, 16.44], [0.727, 10.236, 23.616], [6.051, 10.224, 19.52], [4.263, 9.296, 20.019], [0.727, 3.616, 22.126], [4.227, 8.868, 22.139], [8.444, 2.162, 16.187], [5.979, 5.031, 21.644], [2.359, 5.86, 19.672], [7.716, 8.993, 19.958], [2.462, 1.496, 18.862], [4.226, 3.615, 22.128], [9.729, 4.046, 17.835], [2.555, 6.582, 13.595], [5.979, 10.281, 21.654], [0.726, 4.982, 23.601], [7.724, 10.235, 23.615], [7.729, 4.982, 23.601], [2.477, 5.03, 21.645], [7.722, 3.878, 19.993], [7.676, 0.732, 18.689], [2.45, 9.894, 19.372], [7.724, 2.178, 23.657], [0.434, 5.382, 15.853], [7.724, 7.422, 23.659], [2.37, 4.28, 18.4], [5.976, 6.278, 23.231], [7.677, 7.683, 18.073], [4.224, 2.176, 23.659], [0.727, 8.869, 22.141], [1.821, 6.694, 15.348], [6.828, 1.769, 17.183], [2.477, 2.501, 21.844], [9.477, 7.755, 21.849], [7.726, 8.869, 22.14], [9.475, 10.282, 21.659], [6.102, 5.003, 19.44], [5.976, 7.755, 21.848], [2.476, 10.282, 21.656], [9.476, 6.276, 23.231], [9.475, 1.034, 23.24], [2.476, 6.277, 23.231], [0.666, 9.266, 20.003], [0.803, 2.774, 18.393], [0.726, 2.178, 23.655], [9.418, 10.123, 19.398], [5.976, 1.03, 23.238], [3.552, 2.875, 16.354], [9.415, 5.212, 19.583], [2.501, 7.743, 18.872], [4.125, 9.178, 14.964], [8.301, 4.971, 15.662], [5.843, 0.837, 15.737], [4.38, 0.87, 13.138], [9.475, 2.503, 21.845], [4.23, 10.234, 23.613], [5.99, 8.874, 17.986], [4.227, 4.981, 23.601], [4.487, 6.335, 19.385], [0.496, 6.359, 19.824], [5.22, 1.271, 18.544], [4.261, 7.683, 17.87], [9.477, 5.03, 21.643], [5.974, 2.502, 21.844], [7.725, 3.617, 22.126], [2.477, 7.756, 21.849], [4.535, 3.746, 19.961], [3.899, 2.793, 18.272], [2.476, 1.032, 23.238], [10.347, 1.167, 18.827], [0.726, 7.422, 23.66], [1.226, 8.562, 15.87], [6.217, 6.307, 17.336], [6.484, 4.979, 16.023], [6.031, 6.127, 11.808], [3.26, 9.687, 17.518], [0.428, 3.724, 20.083], [7.639, 6.413, 19.63], [2.174, 2.598, 15.289], [9.222, 9.03, 17.657], [9.803, 8.935, 15.803], [2.526, 0.649, 12.967], [5.489, 10.244, 14.177], [9.226, 6.399, 17.637], [6.046, 3.694, 17.46], [3.317, 7.724, 12.518], [10.044, 7.819, 14.102], [8.322, 7.144, 13.829], [2.184, 0.766, 14.804], [2.608, 9.837, 15.844], [0.588, 2.308, 16.312], [6.024, 4.928, 14.234]]}, "structure_after_r2SCAN": {"cell_angstrom": [10.5, 10.5, 29.0], "elements": "O Si Si O Si Si O O O O O O O O Si Si O Si O O Si O Si O O O O O O O O O Si Si Si Si O Si O O O O O O O O O Si Si Si O O Si O Si Si Si O O Si O Si O O O O O O O O Si O O O O Hf O Hf Hf O O Hf O O Hf O O O O O O O O O Hf O O O O Hf Hf O Hf Hf Hf O O Hf O Hf O O Hf Hf Hf O Hf O Hf Hf O Hf O O O O O O O O O O O O Hf O O Hf O O Hf Hf O O O O Ga O O O O Ga O Ga Ga Te O O Ga O Te O Ga O O", "tags": "001111010100100111101010100001111000001110011111100001000101111000001001212112212111211222221112121212211222212222211212111111122121111222211212111111111111111111111", "positions_angstrom": [[3.792, 8.636, 7.726], [7.759, 6.128, 5.994], [8.68, 1.151, 9.174], [9.743, 2.353, 13.673], [10.277, 8.886, 8.874], [2.17, 9.129, 10.664], [2.529, 9.743, 5.797], [4.086, 4.901, 9.865], [0.84, 8.974, 7.601], [9.609, 7.416, 8.973], [9.82, 1.981, 8.129], [0.315, 0.647, 6.109], [7.672, 8.094, 15.23], [5.934, 2.507, 5.703], [5.158, 8.145, 8.468], [9.315, 5.143, 16.381], [1.596, 3.59, 13.605], [3.172, 1.15, 9.145], [4.939, 8.2, 12.577], [5.305, 6.587, 8.085], [9.594, 1.697, 15.136], [7.894, 6.068, 7.604], [6.083, 4.692, 12.472], [7.062, 10.428, 5.657], [8.798, 2.34, 10.308], [6.581, 5.103, 5.545], [7.075, 1.338, 7.855], [5.059, 8.904, 5.42], [7.426, 7.683, 5.584], [5.606, 8.264, 10.044], [0.653, 9.17, 10.195], [5.838, 2.87, 9.958], [8.773, 3.808, 10.98], [0.003, 4.905, 6.132], [1.467, 10.311, 6.882], [2.9, 5.617, 5.926], [6.392, 8.9, 7.725], [5.436, 4.038, 6.011], [7.526, 4.035, 12.038], [2.878, 7.696, 10.559], [7.154, 0.605, 9.984], [0.161, 3.307, 5.979], [8.515, 2.015, 5.806], [7.477, 8.179, 12.201], [2.209, 9.372, 12.309], [10.201, 3.948, 11.74], [3.189, 2.455, 10.147], [0.455, 2.875, 12.701], [6.075, 1.48, 9.177], [7.073, 1.446, 6.237], [10.377, 5.223, 7.731], [4.625, 1.343, 8.435], [3.629, 8.592, 6.091], [8.73, 5.007, 9.87], [6.535, 8.962, 6.086], [9.963, 1.967, 6.509], [4.356, 5.309, 8.35], [1.167, 1.625, 11.936], [9.2, 5.596, 5.411], [4.424, 3.463, 10.525], [3.083, 10.357, 10.105], [6.04, 7.687, 11.504], [9.225, 10.126, 8.887], [1.372, 5.433, 5.458], [4.016, 4.548, 5.339], [2.956, 5.472, 7.552], [5.168, 4.098, 7.626], [2.117, 0.875, 7.956], [4.794, 3.771, 12.064], [3.246, 7.139, 5.519], [9.157, 5.873, 8.584], [9.599, 0.118, 14.974], [3.886, 7.408, 23.353], [3.076, 6.694, 16.145], [0.388, 10.223, 23.308], [5.731, 10.223, 19.206], [3.943, 9.301, 19.719], [0.388, 3.603, 21.818], [3.888, 8.854, 21.831], [8.236, 2.148, 15.886], [5.64, 5.018, 21.337], [2.08, 5.857, 19.354], [7.391, 8.983, 19.647], [2.189, 1.492, 18.58], [3.887, 3.602, 21.82], [9.416, 4.007, 17.552], [2.265, 6.548, 13.344], [5.64, 10.268, 21.347], [0.387, 4.968, 23.293], [7.385, 10.222, 23.308], [7.39, 4.969, 23.293], [2.138, 5.016, 21.337], [7.394, 3.866, 19.696], [7.417, 0.762, 18.461], [2.107, 9.875, 19.084], [7.385, 2.164, 23.349], [0.207, 5.318, 15.623], [7.385, 7.409, 23.352], [2.035, 4.245, 18.123], [5.637, 6.264, 22.923], [7.386, 7.692, 17.755], [3.886, 2.162, 23.351], [0.388, 8.856, 21.834], [1.462, 6.74, 15.052], [6.637, 1.833, 16.952], [2.138, 2.488, 21.536], [9.138, 7.742, 21.542], [7.387, 8.855, 21.832], [9.136, 10.268, 21.352], [5.795, 5.024, 19.148], [5.637, 7.741, 21.54], [2.137, 10.269, 21.349], [9.137, 6.263, 22.923], [9.136, 1.021, 22.932], [2.137, 6.264, 22.923], [0.334, 9.223, 19.731], [0.5, 2.737, 18.109], [0.387, 2.164, 23.348], [9.113, 10.125, 19.129], [5.637, 1.017, 22.93], [3.406, 2.976, 16.088], [9.104, 5.192, 19.286], [2.179, 7.752, 18.569], [3.99, 9.215, 14.802], [8.058, 4.996, 15.398], [5.642, 0.917, 15.499], [4.308, 0.833, 12.896], [9.136, 2.489, 21.538], [3.891, 10.22, 23.305], [5.707, 8.895, 17.673], [3.888, 4.968, 23.294], [4.183, 6.359, 19.067], [0.21, 6.289, 19.551], [4.981, 1.308, 18.246], [3.952, 7.724, 17.554], [9.138, 5.016, 21.336], [5.636, 2.489, 21.537], [7.386, 3.604, 21.819], [2.138, 7.742, 21.541], [4.207, 3.773, 19.665], [3.606, 2.775, 18.012], [2.137, 1.019, 22.931], [10.166, 1.012, 18.372], [0.387, 7.409, 23.352], [1.026, 8.642, 15.66], [5.913, 6.355, 17.036], [6.237, 5.004, 15.8], [6.038, 6.066, 11.567], [3.026, 9.717, 17.279], [0.047, 3.632, 19.788], [7.339, 6.402, 19.311], [2.009, 2.649, 15.069], [8.945, 9.027, 17.393], [9.614, 8.971, 15.612], [2.452, 0.663, 12.757], [5.364, 10.246, 14.014], [8.971, 6.393, 17.365], [5.853, 3.743, 17.223], [3.223, 7.643, 12.384], [9.883, 7.69, 14.076], [8.149, 7.056, 13.714], [2.078, 0.825, 14.576], [2.426, 9.87, 15.591], [0.382, 2.323, 16.019], [5.85, 5.062, 14.027]]}, "run_times": ["melt and quench of 2 cells with the learned potential PET-MAD, 64 runs (165 atoms): 2,039 to 6,008 s each on 4 vCPUs (AMD EPYC, Intel Xeon).", "r²SCAN relaxation, 128 runs (165 atoms): 120 to 684 s each on 16 vCPUs (AMD EPYC, Intel Xeon).", "HSE06 single point, 4 runs (165 atoms): 611 to 783 s each on 16 vCPUs (AMD EPYC)."]}